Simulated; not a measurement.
{"material": "ZrCu₅ on α-Ga₂O₃(0001)", "family": "contacts to zinc oxide and gallium oxide", "design": {"semiconductor": "alpha-Ga2O3", "face": "(0001)", "contact": "ZrCu5"}, "name": "ZrCu₅ on α-Ga₂O₃(0001)", "semiconductor": "alpha-Ga2O3", "semiconductor_face": "(0001)", "contact": "ZrCu5", "contact_structure": "relaxed from COD 1524372", "contact_space_group": "F-43m", "spin": "none, so any magnetic order is left out", "terminating_element": null, "segregated_element": null, "method": "Periodic cells of alternating semiconductor and contact, each with two interfaces and its own orientation of the contact, which takes the strain. The learned potential PET-MAD chose each cell's endings and arrangement. Our DFT code then relaxed all but the semiconductor's middle in r²SCAN (PAW, 480 eV). A barrier joins r²SCAN's Fermi level to the bulk's HSE06 band edges through the electrostatic potential in that middle, with spin–orbit coupling in the valence edge. It and the interface energy are means of the cell's two interfaces. The interface energy is against the bulk semiconductor and the strained contact, whose strain energy is the learned potential's, at the chemical potentials given, which are in the middle of any range that is left free, and against the pure element for any added atoms. That with no reservoir has each cell at the potentials that favour it least, of those that the two crystals allow. A relaxation has settled once its forces are under 0.12 eV/Å and the next step promises under 0.03 eV, or once they are under 0.35 eV/Å and two steps have gained under 0.03 eV.", "check_against_measurements": {"summary": "This method failed its comparison with measurements on such contacts. Against published electron barriers of 28 contacts on ZnO and β-Ga₂O₃, it was 0.57 eV off (root mean square), and 0.28 eV too low on average. The difference between two contacts was 0.75 eV off, which is worse than the 0.25 eV of predicting none, as it makes barriers vary with the metal far more than measured ones do. Compounds and interface energies are unchecked. That comparison came before the search was made to favour stoichiometric faces, and a rerun of most of its cases was still worse than predicting none. The calculated gaps of ZnO and β-Ga₂O₃ are only 2.50 and 4.19 eV, against a measured 3.35 (as quoted in Allen's thesis, University of Canterbury, 2008) and 4.88 (as quoted by Mock et al., Physical Review B 96, 245205, 2017), so hole barriers are probably too low. So these values are this method's, and aren't known to be a real contact's.", "properties": {}}, "notes": ["every interface is clean and at 0 K; the search lets the outer 3 to 4 Å of each crystal mix, which for a reactive metal can take up most or all of the contact, as that may be only 11 Å thick", "the search is short and can miss the lowest arrangement, and the barriers have no image lowering or band bending", "the k-mesh is shifted to leave out the zone's centre, so states at a band's very edge aren't sampled; a negative barrier means that the Fermi level lies in the band, and its size is rough", "VASP supplied the band edges' small steps from the k-mesh to the true extrema, and the spin–orbit shift", "in choosing the cells, any more or less O than a stoichiometric face has was priced at whichever end of the semiconductor's range of chemical potentials favours it least"], "caution": "Some of these results are doubtful; see the notes after them.", "electron_barrier_eV": 0.32, "hole_barrier_eV": 4.31, "hse06_band_gap_eV": 4.62, "interface_energy_J_per_m2": -1.66, "interface_energy_with_no_reservoir_J_per_m2": -0.05, "values_are": "means over the cells", "cells_without_a_result": 0, "barrier_standard_error_eV": 0.19, "barrier_standard_error_is": "from the 0.27 eV by which such a contact's cells usually scatter", "chemical_potentials_against_the_elements_eV": {"Ga": -2.59, "O": -1.72, "Zr": -0.41, "Cu": -0.08}, "cells": [{"contact_face": "(111)", "contact_strains_percent": [3.3, 3.3], "area_angstrom2": 43.0, "formula": "Cu29Ga40O66Zr8", "electron_barrier_eV": 0.49, "hole_barrier_eV": 4.13, "interface_energy_J_per_m2": -2.16, "k_mesh": [6, 4, 1], "largest_force_eV_per_angstrom": 0.058, "relaxation_settled": true, "thickest_mixed_layer_angstrom": 0.0, "contact_atoms": 37, "contact_atoms_over_3.6_angstrom_from_the_semiconductors": 23, "structure_from_the_learned_potential": {"lattice_angstrom": [[4.984, 0.0, 0.0], [0.0, 8.633, 0.0], [-2.491, -4.301, 36.115]], "species": ["Cu", "Cu", "Cu", "Cu", "Cu", "Cu", "Cu", "Cu", "Cu", "Zr", "Zr", "O", "O", "O", "O", "O", "O", "Ga", "Ga", "Ga", "Ga", "O", "O", "O", "O", "O", "O", "Ga", "Ga", "Ga", "Ga", "O", "O", "O", "O", "O", "O", "Ga", "Ga", "Ga", "Ga", "O", "O", "O", "O", "O", "O", "Ga", "Ga", "Ga", "Ga", "O", "O", "O", "O", "O", "O", "Ga", "Ga", "Ga", "Ga", "O", "O", "O", "O", "O", "O", "Ga", "Ga", "Ga", "Ga", "O", "O", "O", "O", "O", "O", "Ga", "Ga", "Ga", "Ga", "O", "O", "O", "O", "O", "O", "Ga", "Ga", "Ga", "Ga", "O", "O", "O", "O", "O", "O", "Ga", "Ga", "Ga", "Ga", "O", "O", "O", "O", "O", "O", "Ga", "Ga", "Ga", "Ga", "O", "O", "O", "O", "O", "O", "Zr", "Zr", "Cu", "Cu", "Cu", "Cu", "Cu", "Cu", "Cu", "Cu", "Cu", "Cu", "Zr", "Zr", "Cu", "Cu", "Cu", "Cu", "Cu", "Cu", "Cu", "Cu", "Cu", "Cu", "Zr", "Zr"], "cartesian_positions_angstrom": [[3.747, 3.59, -14.743], [1.237, 3.574, -14.74], [2.48, 5.769, -14.764], [4.973, 1.418, -14.737], [1.265, 7.887, -14.753], [3.721, 7.871, -14.748], [4.975, 5.733, -13.774], [2.49, 1.425, -13.755], [4.968, 2.854, -12.781], [2.495, 4.391, -12.177], [4.972, 8.549, -12.17], [3.223, 8.61, -11.283], [0.801, 1.519, -11.278], [0.941, 7.083, -11.275], [3.375, 5.884, -11.271], [3.402, 2.856, -11.269], [0.743, 4.224, -11.239], [2.484, 1.443, -10.301], [0.011, 5.746, -10.258], [2.5, 7.197, -9.96], [4.982, 2.873, -9.842], [1.732, 0.101, -9.03], [1.55, 5.765, -9.014], [4.204, 7.08, -9.01], [4.02, 1.447, -9.01], [1.723, 2.758, -9.01], [4.228, 4.419, -8.99], [0.004, 8.624, -8.151], [2.49, 4.324, -8.134], [2.494, 1.433, -7.511], [4.983, 5.761, -7.496], [0.751, 1.31, -6.762], [3.475, 8.625, -6.756], [0.981, 4.311, -6.755], [3.252, 3.007, -6.756], [0.764, 7.33, -6.755], [3.244, 5.628, -6.746], [-0.0, 2.875, -5.897], [2.494, 7.196, -5.894], [4.984, 0.001, -5.296], [2.493, 4.315, -5.289], [1.74, 8.509, -4.508], [4.223, 1.57, -4.509], [1.514, 2.871, -4.508], [4.234, 4.19, -4.506], [1.73, 5.885, -4.506], [4.008, 7.19, -4.507], [2.492, 1.439, -3.657], [0.0, 5.755, -3.657], [0.0, 2.878, -3.064], [2.492, 7.194, -3.064], [0.757, 4.445, -2.24], [3.249, 2.75, -2.24], [0.979, 1.439, -2.24], [3.249, 0.128, -2.24], [0.757, 7.066, -2.24], [3.471, 5.755, -2.24], [2.492, 4.316, -1.417], [0.0, 0.0, -1.417], [2.492, 1.439, -0.823], [0.0, 5.755, -0.823], [4.228, 1.311, 0.0], [1.736, 3.006, 0.0], [4.005, 4.316, 0.0], [1.736, 5.627, 0.0], [4.228, 7.322, 0.0], [1.513, 8.633, 0.0], [0.0, 2.878, 0.823], [2.492, 7.194, 0.823], [2.492, 4.316, 1.417], [4.984, 8.633, 1.417], [3.249, 5.884, 2.24], [0.757, 4.188, 2.24], [3.471, 2.878, 2.24], [0.757, 1.567, 2.24], [3.249, 8.505, 2.24], [0.979, 7.194, 2.24], [0.0, 5.755, 3.064], [2.492, 1.439, 3.064], [0.0, 2.878, 3.657], [2.492, 7.194, 3.657], [1.731, 2.747, 4.508], [4.233, 4.442, 4.509], [1.515, 5.761, 4.508], [4.223, 7.063, 4.508], [1.74, 0.126, 4.508], [4.006, 1.445, 4.509], [2.492, 4.317, 5.289], [4.984, 8.633, 5.289], [0.001, 5.756, 5.896], [2.492, 1.439, 5.896], [3.246, 3.005, 6.753], [3.473, 8.638, 6.754], [0.753, 7.322, 6.754], [3.254, 5.625, 6.756], [0.98, 4.321, 6.754], [0.76, 1.309, 6.755], [0.0, 2.878, 7.506], [2.493, 7.195, 7.507], [4.985, 8.633, 8.135], [2.494, 4.317, 8.135], [1.731, 8.532, 9.013], [4.209, 1.547, 9.012], [4.223, 4.218, 9.014], [4.037, 7.186, 9.015], [1.545, 2.871, 9.015], [1.716, 5.864, 9.015], [2.495, 1.439, 9.929], [0.002, 5.756, 9.932], [0.003, 2.878, 10.271], [2.495, 7.194, 10.273], [3.352, 2.724, 11.271], [0.688, 4.369, 11.275], [0.859, 7.043, 11.274], [3.442, 5.854, 11.275], [3.181, 0.053, 11.273], [0.952, 1.538, 11.272], [2.494, 4.313, 12.079], [4.986, 8.635, 12.079], [0.114, 4.292, 13.643], [2.605, 8.612, 13.649], [3.66, 6.389, 13.642], [1.171, 2.074, 13.654], [1.21, 6.586, 13.644], [3.703, 2.265, 13.656], [2.49, 4.318, 14.993], [4.982, 0.004, 14.996], [2.491, 1.435, 15.518], [4.983, 5.753, 15.501], [2.493, 7.197, 15.986], [4.986, 2.879, 15.991], [4.983, 7.211, 17.418], [2.491, 2.901, 17.433], [3.76, 0.707, 17.436], [1.265, 5.026, 17.417], [1.224, 0.704, 17.437], [3.719, 5.023, 17.418], [2.486, 7.196, 18.926], [4.979, 2.88, 18.923], [4.982, 8.6, 19.387], [2.488, 4.342, 19.374], [4.982, 5.742, 19.805], [2.49, 1.453, 19.804]]}, "structure_relaxed_in_r2scan": {"lattice_angstrom": [[4.984, 0.0, 0.0], [0.0, 8.633, 0.0], [-2.481, -4.319, 36.135]], "species": ["Cu", "Cu", "Cu", "Cu", "Cu", "Cu", "Cu", "Cu", "Cu", "Zr", "Zr", "O", "O", "O", "O", "O", "O", "Ga", "Ga", "Ga", "Ga", "O", "O", "O", "O", "O", "O", "Ga", "Ga", "Ga", "Ga", "O", "O", "O", "O", "O", "O", "Ga", "Ga", "Ga", "Ga", "O", "O", "O", "O", "O", "O", "Ga", "Ga", "Ga", "Ga", "O", "O", "O", "O", "O", "O", "Ga", "Ga", "Ga", "Ga", "O", "O", "O", "O", "O", "O", "Ga", "Ga", "Ga", "Ga", "O", "O", "O", "O", "O", "O", "Ga", "Ga", "Ga", "Ga", "O", "O", "O", "O", "O", "O", "Ga", "Ga", "Ga", "Ga", "O", "O", "O", "O", "O", "O", "Ga", "Ga", "Ga", "Ga", "O", "O", "O", "O", "O", "O", "Ga", "Ga", "Ga", "Ga", "O", "O", "O", "O", "O", "O", "Zr", "Zr", "Cu", "Cu", "Cu", "Cu", "Cu", "Cu", "Cu", "Cu", "Cu", "Cu", "Zr", "Zr", "Cu", "Cu", "Cu", "Cu", "Cu", "Cu", "Cu", "Cu", "Cu", "Cu", "Zr", "Zr"], "cartesian_positions_angstrom": [[3.743, 3.585, -14.734], [1.227, 3.577, -14.728], [2.475, 5.777, -14.755], [4.971, 1.421, -14.713], [1.255, 7.886, -14.734], [3.711, 7.878, -14.724], [4.969, 5.719, -13.805], [2.488, 1.451, -13.793], [4.96, 2.865, -12.762], [2.501, 4.398, -12.216], [4.964, 8.55, -12.185], [3.247, 8.602, -11.203], [0.782, 1.508, -11.204], [0.93, 7.116, -11.199], [3.352, 5.861, -11.198], [3.399, 2.886, -11.196], [0.775, 4.224, -11.174], [2.482, 1.451, -10.292], [0.013, 5.741, -10.249], [2.5, 7.2, -9.948], [4.98, 2.871, -9.847], [1.743, 0.104, -8.967], [1.541, 5.776, -8.951], [4.199, 7.071, -8.95], [4.017, 1.459, -8.949], [1.714, 2.751, -8.95], [4.24, 4.416, -8.933], [0.004, 8.627, -8.148], [2.49, 4.322, -8.133], [2.494, 1.432, -7.519], [4.984, 5.761, -7.505], [0.759, 1.307, -6.713], [3.474, 8.633, -6.711], [0.98, 4.319, -6.71], [3.244, 3.004, -6.711], [0.755, 7.326, -6.71], [3.251, 5.623, -6.704], [-0.001, 2.876, -5.897], [2.493, 7.195, -5.896], [4.984, 0.001, -5.301], [2.492, 4.315, -5.296], [1.736, 8.506, -4.478], [4.228, 1.567, -4.478], [1.513, 2.876, -4.478], [4.227, 4.188, -4.476], [1.735, 5.883, -4.476], [4.006, 7.194, -4.478], [2.492, 1.439, -3.657], [0.0, 5.755, -3.657], [0.0, 2.878, -3.064], [2.492, 7.194, -3.064], [0.757, 4.445, -2.24], [3.249, 2.75, -2.24], [0.979, 1.439, -2.24], [3.249, 0.128, -2.24], [0.757, 7.066, -2.24], [3.471, 5.755, -2.24], [2.492, 4.316, -1.417], [0.0, 0.0, -1.417], [2.492, 1.439, -0.823], [0.0, 5.755, -0.823], [4.228, 1.311, 0.0], [1.736, 3.006, 0.0], [4.005, 4.316, 0.0], [1.736, 5.627, 0.0], [4.228, 7.322, 0.0], [1.513, 8.633, 0.0], [0.0, 2.878, 0.823], [2.492, 7.194, 0.823], [2.492, 4.316, 1.417], [4.984, 8.633, 1.417], [3.249, 5.884, 2.24], [0.757, 4.188, 2.24], [3.471, 2.878, 2.24], [0.757, 1.567, 2.24], [3.249, 8.505, 2.24], [0.979, 7.194, 2.24], [0.0, 5.755, 3.064], [2.492, 1.439, 3.064], [0.0, 2.878, 3.657], [2.492, 7.194, 3.657], [1.735, 2.75, 4.478], [4.227, 4.445, 4.478], [1.514, 5.756, 4.478], [4.228, 7.067, 4.478], [1.736, 0.128, 4.478], [4.006, 1.439, 4.478], [2.492, 4.317, 5.298], [4.984, 8.634, 5.299], [-0.0, 5.756, 5.899], [2.492, 1.44, 5.9], [3.251, 3.01, 6.713], [3.472, 8.631, 6.713], [0.76, 7.326, 6.713], [3.245, 5.627, 6.713], [0.98, 4.314, 6.712], [0.753, 1.312, 6.714], [-0.0, 2.879, 7.518], [2.493, 7.195, 7.518], [4.985, 8.634, 8.138], [2.491, 4.318, 8.139], [1.742, 8.535, 8.958], [4.2, 1.557, 8.958], [4.232, 4.218, 8.959], [4.027, 7.179, 8.959], [1.535, 2.86, 8.958], [1.707, 5.874, 8.959], [2.492, 1.44, 9.934], [-0.001, 5.757, 9.934], [-0.0, 2.878, 10.266], [2.491, 7.197, 10.268], [3.328, 2.756, 11.206], [0.718, 4.37, 11.216], [0.835, 7.074, 11.207], [3.424, 5.824, 11.206], [3.212, 0.056, 11.216], [0.932, 1.505, 11.206], [2.494, 4.318, 12.114], [4.986, 8.636, 12.12], [0.085, 4.284, 13.708], [2.576, 8.6, 13.723], [3.672, 6.416, 13.724], [1.186, 2.1, 13.732], [1.227, 6.562, 13.724], [3.719, 2.243, 13.731], [2.491, 4.314, 15.007], [4.982, 0.008, 15.016], [2.496, 1.418, 15.582], [4.984, 5.733, 15.562], [2.49, 7.191, 16.073], [4.983, 2.87, 16.07], [4.982, 7.209, 17.449], [2.49, 2.9, 17.464], [3.764, 0.697, 17.487], [1.268, 5.013, 17.458], [1.223, 0.693, 17.485], [3.716, 5.01, 17.458], [2.49, 7.181, 18.98], [4.986, 2.872, 18.953], [4.983, 8.587, 19.43], [2.487, 4.333, 19.42], [4.979, 5.721, 19.786], [2.49, 1.468, 19.804]]}}, {"contact_face": "(111)", "contact_strains_percent": [3.3, 3.3], "area_angstrom2": 43.0, "formula": "Cu29Ga38O60Zr8", "electron_barrier_eV": 0.14, "hole_barrier_eV": 4.48, "interface_energy_J_per_m2": -1.16, "rough_electron_barriers_at_the_semiconductors_upper_and_lower_faces_from_the_field_in_its_middle_eV": [-0.16, 0.45], "k_mesh": [6, 4, 1], "largest_force_eV_per_angstrom": 0.109, "relaxation_settled": true, "thickest_mixed_layer_angstrom": 0.0, "contact_atoms": 37, "contact_atoms_over_3.6_angstrom_from_the_semiconductors": 24, "structure_from_the_learned_potential": {"lattice_angstrom": [[4.984, 0.0, 0.0], [0.0, 8.633, 0.0], [-2.498, -1.443, 34.595]], "species": ["Cu", "Cu", "Cu", "Cu", "Cu", "Cu", "Cu", "Cu", "Cu", "Zr", "Zr", "O", "O", "O", "O", "O", "O", "Ga", "Ga", "Ga", "Ga", "O", "O", "O", "O", "O", "O", "Ga", "Ga", "Ga", "Ga", "O", "O", "O", "O", "O", "O", "Ga", "Ga", "Ga", "Ga", "O", "O", "O", "O", "O", "O", "Ga", "Ga", "Ga", "Ga", "O", "O", "O", "O", "O", "O", "Ga", "Ga", "Ga", "Ga", "O", "O", "O", "O", "O", "O", "Ga", "Ga", "Ga", "Ga", "O", "O", "O", "O", "O", "O", "Ga", "Ga", "Ga", "Ga", "O", "O", "O", "O", "O", "O", "Ga", "Ga", "Ga", "Ga", "O", "O", "O", "O", "O", "O", "Ga", "Ga", "Ga", "Ga", "O", "O", "O", "O", "O", "O", "Ga", "Ga", "Zr", "Zr", "Cu", "Cu", "Cu", "Cu", "Cu", "Cu", "Cu", "Cu", "Cu", "Cu", "Zr", "Zr", "Cu", "Cu", "Cu", "Cu", "Cu", "Cu", "Cu", "Cu", "Cu", "Cu", "Zr", "Zr"], "cartesian_positions_angstrom": [[3.751, 5.021, -14.777], [1.251, 5.035, -14.779], [4.98, 7.203, -14.763], [2.486, 2.843, -14.759], [1.27, 0.73, -14.747], [3.726, 0.743, -14.742], [4.977, 2.883, -13.741], [2.498, 7.18, -13.725], [4.992, 5.756, -12.873], [2.508, 4.259, -12.179], [4.969, 0.054, -12.169], [0.848, 1.581, -11.277], [3.221, 8.561, -11.276], [3.445, 2.794, -11.271], [3.347, 5.825, -11.278], [0.881, 7.138, -11.283], [0.739, 4.317, -11.277], [2.494, 1.431, -10.295], [4.986, 5.759, -10.192], [2.496, 7.2, -9.959], [0.0, 2.867, -9.942], [1.729, 0.098, -9.027], [1.715, 2.77, -9.025], [4.027, 1.445, -9.014], [1.559, 5.782, -9.01], [4.192, 7.078, -8.996], [4.238, 4.404, -8.994], [2.492, 4.314, -8.148], [0.002, 0.002, -8.149], [2.497, 1.439, -7.521], [4.98, 5.755, -7.461], [0.756, 1.31, -6.76], [3.252, 3.009, -6.755], [3.474, 8.629, -6.755], [0.762, 7.33, -6.751], [0.985, 4.31, -6.75], [3.238, 5.626, -6.744], [-0.0, 2.872, -5.899], [2.493, 7.2, -5.893], [4.984, 0.002, -5.295], [2.493, 4.314, -5.29], [1.74, 8.508, -4.506], [4.223, 1.57, -4.507], [1.514, 2.871, -4.506], [4.234, 4.19, -4.507], [1.73, 5.886, -4.506], [4.008, 7.189, -4.507], [2.492, 1.439, -3.657], [0.0, 5.755, -3.657], [0.0, 2.878, -3.064], [2.492, 7.194, -3.064], [0.757, 4.445, -2.24], [3.249, 2.75, -2.24], [0.979, 1.439, -2.24], [3.249, 0.128, -2.24], [0.757, 7.066, -2.24], [3.471, 5.755, -2.24], [2.492, 4.316, -1.417], [0.0, 0.0, -1.417], [2.492, 1.439, -0.823], [0.0, 5.755, -0.823], [4.228, 1.311, 0.0], [1.736, 3.006, 0.0], [4.005, 4.316, 0.0], [1.736, 5.627, 0.0], [4.228, 7.322, 0.0], [1.513, 8.633, 0.0], [0.0, 2.878, 0.823], [2.492, 7.194, 0.823], [2.492, 4.316, 1.417], [4.984, 8.633, 1.417], [3.249, 5.884, 2.24], [0.757, 4.188, 2.24], [3.471, 2.878, 2.24], [0.757, 1.567, 2.24], [3.249, 8.505, 2.24], [0.979, 7.194, 2.24], [0.0, 5.755, 3.064], [2.492, 1.439, 3.064], [0.0, 2.878, 3.657], [2.492, 7.194, 3.657], [1.73, 2.747, 4.519], [4.233, 4.441, 4.519], [1.516, 5.762, 4.519], [4.222, 7.063, 4.519], [1.741, 0.124, 4.519], [4.008, 1.445, 4.518], [2.492, 4.316, 5.294], [4.984, 8.633, 5.294], [0.001, 5.756, 5.894], [2.493, 1.439, 5.894], [3.471, 0.009, 6.772], [3.243, 2.999, 6.773], [0.979, 4.326, 6.772], [0.751, 7.316, 6.772], [3.259, 5.623, 6.773], [0.767, 1.307, 6.774], [2.494, 7.194, 7.539], [0.001, 2.878, 7.539], [4.987, 8.633, 8.129], [2.494, 4.316, 8.129], [4.005, 7.21, 9.02], [1.726, 8.493, 9.02], [4.244, 1.561, 9.022], [1.513, 2.893, 9.02], [4.218, 4.176, 9.02], [1.752, 5.878, 9.022], [0.003, 5.755, 9.834], [2.495, 1.438, 9.836], [2.499, 7.191, 10.652], [0.007, 2.874, 10.652], [0.024, 7.191, 12.049], [3.727, 5.049, 12.047], [2.516, 2.872, 12.051], [1.236, 0.733, 12.05], [3.731, 0.694, 12.053], [1.24, 5.01, 12.05], [4.98, 2.873, 13.525], [2.488, 7.191, 13.524], [0.001, 5.751, 13.991], [2.493, 1.432, 13.999], [0.002, 8.631, 14.426], [2.494, 4.312, 14.424], [1.262, 6.478, 15.907], [3.756, 2.162, 15.917], [3.722, 6.48, 15.907], [1.229, 2.164, 15.916], [2.491, 8.604, 15.917], [-0.002, 4.293, 15.907], [-0.006, 8.628, 17.387], [2.486, 4.31, 17.383], [2.489, 7.176, 17.854], [-0.0, 2.886, 17.855], [2.491, 1.415, 18.298], [-0.002, 5.769, 18.298]]}, "structure_relaxed_in_r2scan": {"lattice_angstrom": [[4.984, 0.0, 0.0], [0.0, 8.633, 0.0], [-2.491, -1.438, 34.558]], "species": ["Cu", "Cu", "Cu", "Cu", "Cu", "Cu", "Cu", "Cu", "Cu", "Zr", "Zr", "O", "O", "O", "O", "O", "O", "Ga", "Ga", "Ga", "Ga", "O", "O", "O", "O", "O", "O", "Ga", "Ga", "Ga", "Ga", "O", "O", "O", "O", "O", "O", "Ga", "Ga", "Ga", "Ga", "O", "O", "O", "O", "O", "O", "Ga", "Ga", "Ga", "Ga", "O", "O", "O", "O", "O", "O", "Ga", "Ga", "Ga", "Ga", "O", "O", "O", "O", "O", "O", "Ga", "Ga", "Ga", "Ga", "O", "O", "O", "O", "O", "O", "Ga", "Ga", "Ga", "Ga", "O", "O", "O", "O", "O", "O", "Ga", "Ga", "Ga", "Ga", "O", "O", "O", "O", "O", "O", "Ga", "Ga", "Ga", "Ga", "O", "O", "O", "O", "O", "O", "Ga", "Ga", "Zr", "Zr", "Cu", "Cu", "Cu", "Cu", "Cu", "Cu", "Cu", "Cu", "Cu", "Cu", "Zr", "Zr", "Cu", "Cu", "Cu", "Cu", "Cu", "Cu", "Cu", "Cu", "Cu", "Cu", "Zr", "Zr"], "cartesian_positions_angstrom": [[3.746, 5.024, -14.799], [1.244, 5.033, -14.799], [4.98, 7.205, -14.78], [2.485, 2.842, -14.778], [1.265, 0.734, -14.751], [3.72, 0.742, -14.745], [4.976, 2.903, -13.797], [2.497, 7.151, -13.782], [4.985, 5.755, -12.9], [2.508, 4.262, -12.213], [4.968, 0.05, -12.196], [0.833, 1.557, -11.221], [3.248, 8.562, -11.22], [3.431, 2.827, -11.213], [3.325, 5.806, -11.208], [0.875, 7.167, -11.21], [0.77, 4.306, -11.209], [2.496, 1.432, -10.296], [4.983, 5.761, -10.196], [2.491, 7.195, -9.965], [0.004, 2.874, -9.947], [1.743, 0.099, -8.977], [1.71, 2.759, -8.972], [4.025, 1.457, -8.969], [1.544, 5.79, -8.952], [4.185, 7.069, -8.948], [4.248, 4.407, -8.945], [2.494, 4.314, -8.153], [0.002, 0.002, -8.159], [2.495, 1.438, -7.536], [4.984, 5.755, -7.484], [0.76, 1.306, -6.725], [3.243, 3.005, -6.719], [3.475, 8.638, -6.72], [0.754, 7.326, -6.714], [0.985, 4.317, -6.713], [3.247, 5.622, -6.71], [-0.001, 2.872, -5.907], [2.495, 7.2, -5.902], [4.985, 0.002, -5.307], [2.492, 4.314, -5.3], [1.736, 8.505, -4.48], [4.228, 1.568, -4.481], [1.512, 2.875, -4.48], [4.229, 4.187, -4.48], [1.735, 5.885, -4.479], [4.006, 7.195, -4.48], [2.492, 1.439, -3.657], [0.0, 5.755, -3.657], [0.0, 2.878, -3.064], [2.492, 7.194, -3.064], [0.757, 4.445, -2.24], [3.249, 2.75, -2.24], [0.979, 1.439, -2.24], [3.249, 0.128, -2.24], [0.757, 7.066, -2.24], [3.471, 5.755, -2.24], [2.492, 4.316, -1.417], [0.0, 0.0, -1.417], [2.492, 1.439, -0.823], [0.0, 5.755, -0.823], [4.228, 1.311, 0.0], [1.736, 3.006, 0.0], [4.005, 4.316, 0.0], [1.736, 5.627, 0.0], [4.228, 7.322, 0.0], [1.513, 8.633, 0.0], [0.0, 2.878, 0.823], [2.492, 7.194, 0.823], [2.492, 4.316, 1.417], [4.984, 8.633, 1.417], [3.249, 5.884, 2.24], [0.757, 4.188, 2.24], [3.471, 2.878, 2.24], [0.757, 1.567, 2.24], [3.249, 8.505, 2.24], [0.979, 7.194, 2.24], [0.0, 5.755, 3.064], [2.492, 1.439, 3.064], [0.0, 2.878, 3.657], [2.492, 7.194, 3.657], [1.735, 2.749, 4.49], [4.229, 4.444, 4.49], [1.514, 5.756, 4.489], [4.227, 7.065, 4.49], [1.736, 0.128, 4.489], [4.006, 1.44, 4.49], [2.493, 4.317, 5.304], [4.984, 8.633, 5.305], [0.001, 5.756, 5.901], [2.492, 1.439, 5.901], [3.471, 0.002, 6.735], [3.249, 3.003, 6.737], [0.978, 4.318, 6.734], [0.757, 7.321, 6.737], [3.251, 5.627, 6.735], [0.758, 1.31, 6.736], [2.494, 7.194, 7.563], [0.001, 2.878, 7.563], [4.985, 8.632, 8.134], [2.493, 4.315, 8.132], [3.999, 7.202, 8.975], [1.731, 8.498, 8.981], [4.237, 1.564, 8.981], [1.506, 2.886, 8.975], [4.222, 4.181, 8.978], [1.746, 5.881, 8.978], [0.0, 5.757, 9.826], [2.491, 1.442, 9.828], [2.488, 7.186, 10.673], [-0.005, 2.871, 10.673], [-0.011, 7.2, 11.996], [3.725, 5.011, 12.004], [2.479, 2.882, 11.999], [1.234, 0.694, 12.008], [3.755, 0.709, 12.007], [1.265, 5.028, 12.003], [4.985, 2.867, 13.495], [2.493, 7.188, 13.491], [-0.0, 5.748, 13.93], [2.493, 1.433, 13.938], [-0.0, 8.637, 14.464], [2.491, 4.323, 14.461], [1.262, 6.488, 15.844], [3.756, 2.168, 15.855], [3.724, 6.488, 15.847], [1.231, 2.168, 15.856], [2.494, 8.599, 15.853], [0.002, 4.29, 15.848], [0.002, 8.636, 17.355], [2.493, 4.323, 17.365], [2.489, 7.172, 17.804], [-0.0, 2.869, 17.799], [2.492, 1.395, 18.218], [-0.0, 5.766, 18.205]]}}], "notes_on_the_results": {"notes": ["in cell 1 the two interfaces together hold much more O than the semiconductor's formula gives, as the search could add and remove atoms; a real contact with less O to draw on could have another barrier", "at electron barriers under 0.27 eV the Fermi level is inside r²SCAN's own conduction band, whose electrons may hold the barrier up", "a negative interface energy may mean that the two crystals gain by reacting, or may come from where a free chemical potential was put in its range. The barrier is that of the arrangements found, and another search could give a different one", "the search could add or remove atoms at the chemical potentials given, as if from a reservoir, and the interface energy includes what that gained; had the two crystals been their only source, with pure elements left over, the same cells would give −0.05 J/m², or less if those elements reacted in turn"]}, "run_times": ["structure search with the learned potential PET-MAD, 2 runs (135 to 143 atoms): 534 to 825 s each on 16 vCPUs (AMD EPYC, Intel Xeon).", "r²SCAN relaxation in our DFT code, 2 runs (135 to 143 atoms): 272 to 345 s each on 16 vCPUs (AMD EPYC).", "r²SCAN single point in our DFT code (143 atoms): 809 s on 16 vCPUs (AMD EPYC).", "r²SCAN single point in our DFT code (135 atoms): 210 s on 16 vCPUs (AMD EPYC)."]}